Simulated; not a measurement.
{"formula": "Cd2TeSe", "space_group": "P-4m2", "property": "point defect", "of": {"defect": "Cd vacancy"}, "method": {"name": "r²SCAN+rVV10 supercell at one k-point, searched from several starting structures in PBEsol, corrected for its size, and set against HSE06's band edges", "program": "VASP 6.6.1, with our DFT code for the band edges and the permittivity, and pydefect 0.10.1 for the correction", "known_error": "This sort of defect wasn't checked systematically, but donors' levels deeper than 0.1 eV were 0.4 eV from measured ones on average, and anion vacancies' 0.6 eV; formation energies were 0.5 eV off for Schottky and Frenkel pairs, nearly all in halides, and a like calculation of neutral oxygen vacancies was 0.8 eV off."}, "notes": ["Charges from +4 to −2 were calculated, in a supercell of 48 atoms whose images lie 11.8 Å apart. There, at one mean-value k-point, away from Γ, VASP relaxed 30 defect structures with PBEsol, and then, with r²SCAN+rVV10, the best at each charge that the defect held. A relaxation stops, often at its first step in the second functional, once it is predicted to gain under 4 meV more in the first or 8 meV in the second, and that gain is counted. One that runs out of steps may have up to 50 meV left. The size correction (after Kumagai and Oba) uses a static permittivity of 10.3 to 10.4 by axis.", "The remaining notes are on the crystal's structure and ground state.", "Without spin–orbit coupling, a narrow gap in r²SCAN+rVV10 of a compound of Sb, Te, Hg or Tl can be too wide as well as too narrow.", "With spin–orbit coupling a gap in r²SCAN+rVV10 is usually too narrow, so it needn't be nearer the real one than the gap without."], "caution": "Some of these results are doubtful; see the notes after them.", "structure": {"cell": {"a": 4.47, "c": 6.284}, "sites": [["Cd", "2g", 0, 0.5, 0.2679], ["Te", "1a", 0, 0, 0], ["Se", "1c", 0.5, 0.5, 0.5]], "relaxed_in": "r²SCAN+rVV10", "starting_structure": "a calculated one from the Materials Project"}, "values": {"host_band_gap_eV": 1.35, "stable_charges": [2, 0, -2], "further_charges_may_be_stable": true, "transition_levels": [{"charges": "+2/0", "above_valence_band_eV": 0.09, "below_conduction_band_eV": 1.27}, {"charges": "0/-2", "above_valence_band_eV": 0.64, "below_conduction_band_eV": 0.72}], "formation_energy_with_fermi_level_at_valence_band_top_eV": {"+4": 2.52, "+3": 1.94, "+2": 1.6, "+1": 2.38, "0": 1.77, "-1": 2.47, "-2": 3.05}, "formation_energy_with_fermi_level_in_mid_gap_eV": 1.69, "growth_for_these_energies": {"favours_the_defect": "most", "chemical_potentials_from_elements_at_0_K_eV": {"Cd": -1.03}, "in_equilibrium_with": ["the phases into which the crystal would decompose, in its place", "elemental Te", "solid CdTe from the Materials Project"]}, "opposite_growth": {"chemical_potentials_from_elements_at_0_K_eV": {"Cd": 0.0}, "in_equilibrium_with": ["the phases into which the crystal would decompose, in its place", "elemental Cd"], "adds_to_formation_energy_eV": 1.03}, "capture_of_a_carrier": {"charge_before": -1, "captures": "hole", "zero_phonon_line_eV": 0.69, "relaxation_energy_eV": 0.17, "mean_phonon_energy_meV": 4, "huang_rhys_factor": 40.5, "classical_barrier_to_nonradiative_capture_eV": 0.39, "emission_peak_if_radiative_eV": 0.52, "emission_width_at_300_K_eV": 0.22}}, "ground_state": {"method": "r²SCAN+rVV10", "program": "our DFT code", "energy_above_hull_meV_per_atom": 15, "magnetic_order": "none"}, "notes_on_the_results": {"notes": ["Aligned by the mean electrostatic potential, HSE06's valence-band top lies 0.23 eV below r²SCAN+rVV10's, and its conduction-band bottom 0.22 eV above r²SCAN+rVV10's, whose gap is 0.90 eV with the supercell's settings. These values leave out spin–orbit coupling, which narrows the ground state's gap by 0.22 eV. Unless it is said below, a deep level stays put while those edges move, so its depth changes by that edge's shift.", "The level (+2/0) takes more than one electron at once (negative U), and there the charge +1 lies 0.70 eV higher. The level (0/−2) takes more than one electron at once, but there the charge −1 lies 0.05 eV higher, so near that a negative U isn't shown.", "At a charge of −2, its 2 nearest Se (at first 2.67 Å away) move about 0.15 Å inwards, and its 2 nearest Te (at first 2.80 Å away) move about 0.35 Å inwards. At a charge of 0, its 2 nearest Se (at first 2.67 Å away) move about 0.15 Å inwards, and its 2 nearest Te (at first 2.80 Å away) move about 0.7 Å inwards, and two Te have formed a bond of 2.84 Å. At a charge of +2, one Te atom nearby moves 3.3 Å, into the empty site, and then has 2 Se at 2.80 Å and 1 Te at 2.84 Å.", "These energies put the crystal 15 meV per atom above its competing phases of other formulas, which is within the functional's error, so it is taken as level with them, which narrows the chemical potentials' range or fixes them.", "At a charge of −1 the defect can capture a hole from the valence-band top, which frees 0.69 eV. The atoms then move, by 14.1 amu^½ Å in mass-weighted distance, and give 0.17 eV to phonons, so the emission peaks at 0.52 eV. Of that relaxation, 0.04 eV is the correction for the cell's size, mostly for the ions' polarisation beyond it. The motion and its forces are only those within the cell. By the forces that set off that motion, the phonons' mean energy is 4 meV, and so the Huang–Rhys factor is 41. That makes the band 0.06 eV wide at half its height in the cold, and 0.22 eV at 300 K. The two states' parabolas cross 0.39 eV up, which is the classical barrier to capture without light. Any error in HSE06's gap passes into these energies. This capture is at the level (0/−1), 0.69 eV above the valence-band top and 0.66 eV below the conduction-band bottom. That isn't among the levels above, since the state at a charge of −1 misses being stable by 0.05 eV where it comes nearest. In that state, with one unpaired electron and 50% of the atoms' spin on two Te, its 2 nearest Se (at first 2.67 Å away) move about 0.15 Å inwards, and its 2 nearest Te (at first 2.80 Å away) move about 0.35 Å inwards. Stiff modes rule the phonons' mean energy, so the Huang–Rhys factor is a lower bound. In our tests in GaN, this method's emission peaks were 0.15 to 0.9 eV too low.", "At a charge of 0 or above, the vacancy's holes can bond the anions around it in many ways. So further starting structures brought those anions together, or moved one towards the empty site. The most promising new structures, if any, were also relaxed in r²SCAN+rVV10, and count where it finds them clearly lower. A still lower one isn't ruled out. That near the valence-band top, and at so high a charge, (+2/0) may not lie in the gap at all, given the error of the correction for the cell's size.", "At a charge of +4 and +3, where it isn't stable, the last carriers may be the band's own, which only so small a cell holds near the defect. The size correction reaches 2.0 eV, so the energy at a charge of +4 is less sure. The level (+2/0) lies inside r²SCAN's own valence band, and would leave the gap if it moved with that edge to HSE06's. At a charge of +2 it has in effect become Te on Cd's site beside a vacancy of Te. No barrier to that change was calculated, so a plain vacancy may persist, with other levels. Only the nearest neighbours are listed, so longer bonds may be left out."]}, "run_times": {"this_property": ["Our DFT code, r²SCAN single point, 2 runs (4 atoms): 7 s (72 k-points) and 9 s (294 k-points) on 4 vCPUs (AMD EPYC).", "Our DFT code, r²SCAN single point with band energies, 3 runs (4 atoms, 245 k-points): from 7 s (bands at 3 k-points) to 16 s (bands at 100 k-points) on 4 vCPUs (AMD EPYC), summing to 33 s.", "Our DFT code, HSE06 single point (4 atoms, 108 k-points): 19 s on 16 vCPUs (AMD EPYC).", "Our DFT code, r²SCAN DFPT Γ-point phonons, permittivity and Born charges with their ground state (4 atoms, 245 k-points, 1,296-point k-mesh for the density and further k-points of its own for the field's response): 25 s on 16 vCPUs (AMD EPYC).", "pydefect, finite-size charge corrections, 30 runs: 2 to 3 s each on 4 vCPUs, summing to 66 s.", "Its runs, timed or not, include those on the perfect crystal, and any on an element, but not those behind its hull of competing phases."]}}